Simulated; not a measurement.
{"fragment": "BH2", "formula": "BH2", "covered_by": "I*, 7 in the cell, or 6.3 a nm²", "face": "Mo(321)", "about": "Part of a network of reactions for the thermal atomic layer deposition of Mo on itself. The slab was cut from the crystal at rev-vdW-DF2's lattice (a = 3.149 Å), and is 8.2 Å thick, with its lowest 45% of atoms held. It has narrow (110) terraces, between close-packed steps. In rev-vdW-DF2's tests of this slab with Cl, CO and an adatom, a finer k-mesh than the energies' moved an energy of adsorption by up to 0.02 eV (0.9%), a wider cell (where the site was the same) by 0.010 eV (0.5%), and more held layers by 0.007 eV (0.4%), where the percentages are of those energies' mean size.", "method": "Plane-wave PAW DFT in our DFT code. rev-vdW-DF2 made the structures and vibrations, from starts that learned potentials proposed, and r²SCAN+rVV10, optB88-vdW and RPBE are single points on those structures. optB88-vdW is close kin to rev-vdW-DF2, so their agreement shows little. RPBE has no dispersion, so it binds large fragments too weakly, to the slab and to each other. A star marks what is adsorbed. Energies are electronic, with no zero-point energy unless they say so. PET-MAD ran with D3 dispersion. The slab is Mo66, with its lowest 30 atoms held, in a cell of 1.11 nm² by 25 Å, with a dipole correction. Its k-mesh is 2×2 shifted for structures and 3×3 for energies, which are extrapolated from a Gaussian smearing of 0.2 eV. Each energy had a search for lower electronic states. rev-vdW-DF2's also tested for a magnet, and the other methods have spin only where it found one. In a bond or a structure the slab's atoms are marked (s) and the layer's (l), and z is from the slab's highest atom under the layer alone. Atoms count as bonded within 1.22 times the sum of their covalent radii plus 0.1 Å, and hollows of different stacking aren't told apart. Wavenumbers are with the slab held still, so by the reduced mass the stretch of a bond to one of its atoms is too low, by up to about half where that atom is much the lighter. The layer is held still too, so the stretch of a heavy atom's bond to one of its light atoms can be several times too low. The layer's copies are spectators, and whatever the equation names is added to them. Every structure has that same count, which stay whole on the slab but are arranged anew, and its energy is taken against the layer alone, as its own search arranged it, which needn't be the lowest way. What is added can squeeze the spectators into the rest of a small cell, which can cost more than on a wide face at this coverage. Only a metal atom that is added, bare or in a complex, may bond to spectators, and not if one of its ligands is their like. Any other bond to one counts as another species, and so as another step. Whether such a layer would form, or last at a process's temperature, isn't tested here.", "the_layer_alone_in_rev-vdW-DF2": {"copies_by_their_bonds": {"I to 3 Mo": 3, "I to 2 Mo": 3, "I to 5 Mo": 1}}, "known_errors": ["Against 9 binding energies of H, O and small molecules on Ru, Rh and Ir, derived from measurements, the mean absolute error was 0.33 eV (29% of the mean size) in rev-vdW-DF2, 0.49 (43%) in r²SCAN+rVV10, 0.33 (29%) in optB88-vdW and 0.29 (25%) in RPBE. In rev-vdW-DF2, all of them were too strong. RPBE's error is mostly that of NH₃ and two alkanes, which it binds too weakly or not at all. In rev-vdW-DF2, 7 differences between them of over 0.2 eV (0.61 on average) were 25% off, and 100% had the right sign. So rev-vdW-DF2 missed our pass mark (0.2 eV and 25%, with differences under 50% off and 85% right in sign). Trends between faces are barely tested. No measured case had a halogen, a precursor or a large ligand, or was on Mo or a compound.", "That check is of clean faces. Among spectators only two values were checked, water's binding among O on Ru and CO's barrier to burning among O on Rh (with 0.44 of a layer, against the measured 0.5), and the mean absolute error was 0.18 eV (20% of the mean size) in rev-vdW-DF2, 0.33 (37%) in r²SCAN+rVV10, 0.18 (21%) in optB88-vdW and 0.27 (30%) in RPBE. These are too few for a pass.", "A lower arrangement may exist. A fragment that is no step's reactant has seldom had such a start.", "Of 161 random states and tops on covered faces, a search twice as long from another seed found one lower by over 0.1 eV for 29 (18%), by 1.12 eV at most, and only a higher one for 25. It found one for 1 of the 2 that had none.", "In 14 random cases with no spin in the narrower cells, VASP's r²SCAN+rVV10 gave the saddles' heights over their two ends within 0.008 eV of this program's on average (1.0% of their mean size), and 0.04 eV at worst."], "search": "The learned potential PET-MAD relaxed 68 starts, and then 32 changes to the lowest. Some were set aside, as it bonded to a spectator (22 starts); it broke up (1 start). Another learned potential relaxed the lowest again. DFT relaxed 5 of the proposed structures.", "reaction": "BH3(g) → BH2* + 0.5 H2(g)", "its_energy_eV": {"covered": {"rev-vdW-DF2": -2.18, "r²SCAN+rVV10": -2.36, "optB88-vdW": -1.88, "RPBE": -1.53, "range": "0.83 eV, 42% of their mean size (0.48 eV without RPBE)", "signs": "agree"}, "clean": {"rev-vdW-DF2": -2.75, "r²SCAN+rVV10": -2.96, "optB88-vdW": -2.54, "RPBE": -2.3}}, "rise_from_the_clean_face_eV": {"rev-vdW-DF2": 0.57, "r²SCAN+rVV10": 0.6, "optB88-vdW": 0.66, "RPBE": 0.77, "range": "0.20 eV, 31% of their mean size (0.09 eV without RPBE)", "signs": "agree"}, "in_rev-vdW-DF2": {"bonded": "B to 4 Mo; H to 1 Mo (×2)", "bonded_on_the_clean_face": "B to 4 Mo; H to 1 Mo (×2)", "bonds_to_the_slab_Å": {"B1–Mo(s)": [2.24, 2.29, 2.32, 2.38], "H2–Mo(s)": [1.91], "H3–Mo(s)": [1.91]}, "own_bonds_Å": {"B1–H2": 1.3, "B1–H3": 1.29}, "bader_charge_e": -0.74, "bader_charges_e": {"B1": 0.27, "H2": -0.51, "H3": -0.5}, "work_function_eV": {"the_layer_alone": 4.52, "with_it": 4.42}, "wavenumbers_cm-1": "281 446 485 515 596 1089 1430 1850 1904", "to_the_nearest_spectators_Å": ["H2–I(l) 3.23", "H3–I(l) 3.23", "H3–I(l) 3.32"], "structure_Å": "B1 0.00 0.00 0.18; H2 -0.41 -0.70 1.19; H3 0.91 0.64 0.84; Mo(s) -1.28 0.63 -1.65; Mo(s) 0.73 -1.27 -1.69; Mo(s) 1.63 1.13 -0.87; Mo(s) -1.29 -1.88 -0.03; I(l) -3.32 -1.79 2.08; I(l) 3.36 1.95 2.48; I(l) 0.12 3.65 1.99"}, "run_times": ["a search for a fragment's layers with the learned potential PET-MAD (78 atoms): 1,413 s on 16 vCPUs (AMD EPYC).", "anneals by molecular dynamics, and relaxations with a learned potential, and not DFT (73 atoms): 92 s on one shared H100.", "relaxations with a learned potential, and not DFT, 2 runs (73 to 76 atoms): 1 to 3 s each on one shared H100.", "rev-vdW-DF2 relaxation of a slab in our DFT code, 10 runs (73 to 76 atoms): 69 to 340 s each on 16 vCPUs (AMD EPYC, Intel Xeon).", "rev-vdW-DF2 single point on a slab in our DFT code, with a search for lower electronic states, 3 runs (73 to 76 atoms): 36 to 488 s each on 16 vCPUs (AMD EPYC, Intel Xeon).", "a search for a fragment's poses with the learned potential PET-MAD (69 atoms): 102 s on 16 vCPUs (AMD EPYC).", "a search for a fragment's poses among spectators with the learned potential PET-MAD (76 atoms): 213 s on 16 vCPUs (AMD EPYC).", "r²SCAN+rVV10 single point on a slab in our DFT code, with a search for lower electronic states, 2 runs (73 to 76 atoms): 234 to 238 s each on 16 vCPUs (AMD EPYC, Intel Xeon).", "optB88-vdW single point on a slab in our DFT code, with a search for lower electronic states, 2 runs (73 to 76 atoms): 87 to 95 s each on 16 vCPUs (AMD EPYC, Intel Xeon).", "RPBE single point on a slab in our DFT code, with a search for lower electronic states, 2 runs (73 to 76 atoms): 60 to 82 s each on 16 vCPUs (AMD EPYC, Intel Xeon).", "rev-vdW-DF2 force constants of an adsorbate by finite differences in our DFT code (76 atoms): 281 s on 16 vCPUs (AMD EPYC)."]}